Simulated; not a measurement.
{"formula": "CaRuRhGe2", "space_group": "I-4m2", "property": "plasma frequency and Fermi velocity", "method": {"name": "r²SCAN", "program": "The DFT code and BoltzTraP2 26.3.1", "known_error": "In our tests on 28 metals, its plasma frequencies missed the measured ones by 13% in the median and were mostly too high, most of all in the magnets Fe and FeSn, at 1.7 and 2.6 times the measured."}, "notes": ["BoltzTraP2 interpolated the bands from 210 irreducible k-points. The sums over the Fermi surface are at 300 K, without spin–orbit coupling. The plasma frequency is Drude's, unscreened. All electrons are taken to have one mean free path λ, which isn't calculated. Correlations that make electrons heavier are left out."], "values": {"plasma_frequency_eV": 3.87, "rms_fermi_velocity_1e5_m_per_s": 4.7, "resistivity_times_mean_free_path_1e-16_ohm_m2": 16.3, "lowest_plasma_frequency_eV": 3.5, "highest_plasma_frequency_eV": 4.53, "resistivity_times_mean_free_path_along_best_axis_1e-16_ohm_m2": 11.9, "resistivity_times_mean_free_path_along_worst_axis_1e-16_ohm_m2": 20.0}, "structure": {"cell": {"a": 4.209, "c": 10.144}, "sites": [["Ca", "2a", 0, 0, 0], ["Ru", "2c", 0, 0.5, 0.25], ["Rh", "2d", 0, 0.5, 0.75], ["Ge", "4e", 0, 0, 0.3691]], "relaxed_in": "r²SCAN", "starting_structure": "a calculated one from the Open Quantum Materials Database"}, "ground_state": {"method": "r²SCAN", "program": "dft", "energy_above_hull_meV_per_atom": 0, "magnetic_order": "none"}, "notes_on_the_results": {"notes": ["The plasma frequency is 3.50 eV in the ab plane and 4.53 along c, with a root mean square of 3.87. On their own k-mesh, these sums have 0.47 states per eV and atom at the Fermi level.", "The resistivity times λ is 20.0 × 10⁻¹⁶ Ω m² in the ab plane and 11.9 along c, with a harmonic mean of 16.3."]}, "run_times": {"this_property": ["r²SCAN single point with band energies, 3 runs (5 atoms, 512 k-points): from 13 s (bands at 89 k-points) to 28 s (bands at 320 k-points) on 4 vCPUs (AMD EPYC), summing to 65 s.", "BoltzTraP2, band interpolation and Boltzmann transport, 2 runs (5 atoms, 4 bands): 5 s (89 irreducible k-points) and 5 s (210 irreducible k-points) on 4 vCPUs (AMD EPYC).", "Together these used 5.0 vCPU-minutes."]}}